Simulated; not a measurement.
{"formula": "LiCe3Pa3S8", "space_group": "R-3m", "property": "orbital make-up of the electronic states", "method": {"name": "r²SCAN, with Löwdin's projections of the states", "program": "our DFT code", "known_error": "In our tests on 61 crystals, our DFT code and VASP agreed within 0.05 eV on a centre and 1 point on a share nine times in ten, but another choice of orbitals often changes a share by 10 to 60% of itself, and typically moves a centre by 0.1 eV, or by 0.3 for an early metal's d and 0.7 for a metal's p."}, "notes": ["Our DFT code projects the states on free atoms' orbitals, made orthogonal by Löwdin's method, and our own script averages over energy, so counts and shares are approximate.", "A shell's centre is the mean energy of the middle 80% of its filled states, over all its element's atoms, and its marks are the means around their 10% and 90% points. Its count includes its share of the bonds, so a formally empty shell has one too.", "Energies are from the Fermi level, and states are counted down to −12 eV, or −17 for Ce 5d, Pa 6d and S 3p. A shell may have gaps between its marks, so its centre is a mean and needn't be a level. Weight in a distant band can pull a mark far out, and the centre too.", "In reality the 5f states of Pa are much changed by spin–orbit coupling and by correlation, which are left out, so their figures are only a rough guide.", "Densities of states are of both spins, and are converged to about 5%, except beside narrow peaks and in dips. Those at the Fermi level are averaged over about 0.1 eV, so beside a steep edge they take in its tail.", "The rest of the states lies in shells that aren't named, such as most elements' outer s, or in no orbital, as between the atoms. Most metals' empty p shells aren't projected on, so their neighbours' counts and shares take in part of that weight.", "The d shells of Ce and Pa are wide enough to take in part of the neighbours' states, so their weight in the filled states and at the Fermi level can be too high.", "These states are calculated without spin–orbit coupling, which would split Ce 4f.", "The remaining notes are on the crystal's structure and ground state.", "Few compounds of Pa have been made, so a missing competing phase is likelier than usual.", "r²SCAN leaves the 4f electron of trivalent Ce at the Fermi level, which can make an insulator a metal. A partly filled 4f shell has several states in r²SCAN, and a calculation can end in one that is up to 0.1 eV per atom above the lowest.", "A partly filled 5f shell has several states in r²SCAN, and a calculation can end in one that is up to 0.1 eV per atom above the lowest, with another gap and another ranking of the magnetic orders.", "r²SCAN puts the filled 5f levels of protactinium too high and the empty ones too low, which can close a gap, and then makes its magnetic order unreliable.", "r²SCAN can give a metal moments that are too large, or that the real one lacks, and can choose the wrong order."], "caution": "The crystal's structure or ground state is in some doubt; see the notes after the results.", "values": {"filled_shells": {"Ce 5d": {"electrons_per_atom": 2.1, "centre_eV": null, "lower_mark_eV": null, "upper_mark_eV": -0.4}, "Ce 4f": {"electrons_per_atom": 1.2, "centre_eV": -0.51, "lower_mark_eV": -2.6, "upper_mark_eV": -0.2}, "Pa 6d": {"electrons_per_atom": 2.7, "centre_eV": null, "lower_mark_eV": null, "upper_mark_eV": -0.6}, "Pa 5f": {"electrons_per_atom": 1.8, "centre_eV": -1.28, "lower_mark_eV": -4.4, "upper_mark_eV": -0.2}, "S 3p": {"electrons_per_atom": 4.4, "centre_eV": -4.41, "lower_mark_eV": -5.6, "upper_mark_eV": -3.3}}, "states_at_the_fermi_level_per_eV_per_atom": 0.36, "shares_at_the_fermi_level_percent": {"Pa 5f": 33, "Ce 5d": 26, "Pa 6d": 19, "Ce 4f": 15, "S 3p": 3, "the rest": 4}, "states_at_the_fermi_level_per_eV_per_atom_of_its_element": {"Ce 5d": 0.46, "Ce 4f": 0.27, "Pa 6d": 0.33, "Pa 5f": 0.58, "S 3p": 0.019}}, "structure": {"cell": {"a": 7.873, "c": 19.955}, "sites": [["Li", "3a", 0, 0, 0], ["Ce", "9d", 0.5, 0, 0.5], ["Pa", "9e", 0.5, 0, 0], ["S", "6c", 0, 0, 0.2532], ["S", "18h", 0.1649, 0.8351, 0.078]], "relaxed_in": "r²SCAN", "starting_structure": "a calculated one from the Alexandria database"}, "ground_state": {"method": "r²SCAN", "program": "our DFT code", "energy_above_hull_meV_per_atom": 44, "magnetic_order": "ferromagnetic", "kind_of_order_is_decided_in_this_method": false}, "notes_on_the_results": {"notes": ["Part of Ce 5d lies far down, among the s bands, which pull its lower mark down to −10.6 eV, and can pull its centre too, which comes out at −3.70 eV, so neither is given as a value.", "Part of Pa 6d lies far down, among the s bands, which pull its lower mark down to −12.4 eV, and can pull its centre too, which comes out at −4.50 eV, so neither is given as a value.", "Within 1.5 eV of the Fermi level the density of states, per eV and atom and averaged over about 0.1 eV, is highest (4.56) at the upper end of that range. Within 1.5 eV of the Fermi level it is lowest (0.12) at the lower end of that range.", "The remaining notes are on the crystal's structure and ground state.", "The ground state's moments on protactinium are the spins alone, without the orbital moments that spin–orbit coupling brings. The real moments on protactinium, and their order, may be quite different, or they may vanish.", "The magnetic order is undecided, since the lowest states are too close to rank with confidence."]}, "run_times": {"this_property": ["Our DFT code, r²SCAN single point with density of states (15 atoms, 6×6×6 k-mesh, 10×10×10 k-mesh for the density of states, spin-polarised): 6.6 min on 16 vCPUs (Intel Xeon)."]}}